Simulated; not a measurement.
{"formula": "Ti3Pd2Al2", "space_group": "R-3m", "property": "Bader charges", "method": {"name": "r²SCAN, with Bader's analysis of the density", "program": "our DFT code", "known_error": "In our tests on over 100 crystals, our DFT code's and VASP's mean charges of an element differed by 0.01 e in the median, and by about 0.3 e at most, in perchlorates, where our DFT code's match a calculation with all the electrons."}, "notes": ["Sites are numbered by element in the order of the structure's list, and are given only where an element's atoms differ by 0.05 e or more.", "A Bader charge is not an oxidation state: in a salt it's usually smaller, and in an alloy it also counts how the atoms share the space.", "Our own script averages the atoms' charges, and gives any maximum of the density on a bond between two like atoms of a non-metal or metalloid to those atoms.", "Electrons between the atoms, as in an electride, count as an atom's unless the density has a maximum there.", "The remaining notes are on the crystal's structure and ground state.", "r²SCAN can give a metal moments that are too large, or that the real one lacks, and can choose the wrong order."], "structure": {"cell": {"a": 4.432, "c": 19.456}, "sites": [["Ti", "3a", 0, 0, 0], ["Ti", "6c", 0, 0, 0.1436], ["Pd", "6c", 0, 0, 0.2791], ["Al", "6c", 0, 0, 0.4208]], "relaxed_in": "r²SCAN", "starting_structure": "a calculated one from the Alexandria database"}, "values": {"mean_charges_e": {"Ti": 0.97, "Pd": -2.09, "Al": 0.64}, "charges_of_unlike_sites_e": {"Ti1": 1.25, "Ti2": 0.82}, "mean_basin_volumes_Å3": {"Ti": 12.2, "Pd": 24.1, "Al": 12.8}}, "ground_state": {"method": "r²SCAN", "program": "our DFT code", "energy_above_hull_meV_per_atom": 32, "magnetic_order": "ferromagnetic"}, "run_times": {"this_property": ["Our DFT code, r²SCAN single point with Bader charges (7 atoms, 864 k-points, spin-polarised): 40 s on 4 vCPUs (Intel Xeon)."]}}